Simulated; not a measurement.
{"material": "amorphous SiO₂/largely crystalline HfO₂ with an oxide layer of 75% Gd and 25% In", "family": "dipole layers between amorphous silica and largely crystalline hafnia", "design": {"dopant": "Gd", "codopant": "In", "share": 25}, "added_cations_1e14_per_cm2": {"Gd": 5.44, "In": 1.81}, "method": "Learned potentials made this structure. NEP89 quenched the two films, and PET-MAD relaxed them, and then, with every mass set to 25 u, melted the middle of the stack at 5000 K, held it at 3200 K for 4.5 ps, cooled it to 1400 K in 9 ps and then to 100 K, and relaxed it. r²SCAN in VASP at 420 eV (PAW, Γ point, dipole correction) then relaxed it for up to 12 steps, towards 0.12 eV/Å. Atoms tagged 0 stayed where the potentials put them, and those tagged 2 moved as one body. A threshold shift is the vacuum step of a blank, which is the same stack with a layer of HfO₂, less this stack's. The learned potential is poor for open 4f shells, so it melted Y in place of Gd, and only the DFT relaxation tells the two apart. There Gd is trivalent, with its 4f electrons held in the core, so their levels are left out of the gap. Our DFT code has no PAW file of Eu, Gd or Yb with 4f in the core, so VASP calculated these cells. The undoped ones are our DFT code's.", "check_against_measurements": "This method missed its check: for six elements, differences between mean shifts were 0.32 V off, where 0.25 was allowed and predicting no change gives 0.44. That supports a large change's direction, and not its size. The other quantities are unchecked. Measured with Gd alone, in other stacks: about −0.35 V from a cap of unknown dose, though +0.11 V without the gate's silicon overlayer (Caraveo-Frescas et al., Applied Physics Letters, 2012). No measured shift was compared for In.", "limits": "There is no silicon channel, gate metal or fixed charge, and the layer was put at the interface by hand. The potentials have no explicit long-range electrostatics. PET-MAD's energies favour large dipoles more than r²SCAN's do, so it probably exaggerates differences between layers. The slab's free faces can set its gap. The melt's height is fixed by an assumed volume for each oxide, which the added thickness mostly repeats.", "note": "This is one small glass. Its step scatters from glass to glass by 0.6 to 1.2 V, depending on the layer, so only the mean of many is a prediction. A state's shares are of its weight inside VASP's PAW spheres, and another division would give other shares.", "zero_of_the_shifts": "The blank only adds HfO₂ to HfO₂, which should shift nothing, yet its vacuum step lies 0.26 ± 0.05 V from that of the stack with no layer, for an unknown cause. So the zero of these shifts is unsure by about that much, and those from the blank were mostly more negative than the measured ones.", "threshold_shift_of_all_cells_V": {"mean": -0.324, "standard_error": 0.075, "cells": 127, "mean_from_the_stack_with_no_layer": -0.064}, "r2SCAN": {"vacuum_step_hafnia_less_silica_eV": -0.486, "slab_gap_eV": 3.812, "highest_filled_state_shares": {"Si": 0.0, "O": 0.95, "Hf": 0.05, "Gd": 0.0, "In": 0.0}, "lowest_empty_state_shares": {"Si": 0.03, "O": 0.38, "Hf": 0.09, "Gd": 0.25, "In": 0.25}, "threshold_shift_V": -1.446, "largest_force_left_eV_per_angstrom": 0.303, "dopants": {"Gd": {"effective_coordination_number": 5.06, "oxygen_bond_angstrom": 2.269, "share_of_its_oxygens_on_Si": 0.52, "share_of_its_oxygens_on_Hf": 0.52}, "In": {"effective_coordination_number": 4.76, "oxygen_bond_angstrom": 2.119, "share_of_its_oxygens_on_Si": 0.3, "share_of_its_oxygens_on_Hf": 0.6}}, "Si_O_Si_bridges": 39, "oxygens_on_one_Si": 17, "O_O_bonds": 0}, "structure_from_the_learned_potentials": {"cell_angstrom": [10.5, 10.5, 29.0], "elements": "Si O O O O Si Si O O O Si O Si O O Si Si O Si Si O O O O O O O Si O O Si O O O O O O O Si O Si Si O O Si O Si O O O O Si O O O O Si O O O Si O O Si O O Si O O Si Si Si O Hf Hf O O O O O O O O Hf O Hf O O O O O Hf O Hf O Hf O O O O O Hf Hf O O Hf Hf O O O O O Hf Hf O O O O Hf Hf O O O O Hf Hf O O O O Hf Hf O O Hf Hf O Hf Hf O O O Hf O O O Gd Gd O In O O O O Gd Gd Gd O O O In O Gd O", "tags": "00000101101101110010101010110010110000110110010101101101111000011010010022122212111111222121212112212111221211122211112212211211122222211221221111111111111111111111", "positions_angstrom": [[2.89, 8.423, 5.708], [7.888, 6.806, 6.056], [8.286, 2.009, 7.034], [9.665, 8.575, 5.56], [4.387, 8.602, 5.132], [7.981, 0.908, 13.324], [6.776, 9.222, 8.589], [4.247, 3.513, 9.508], [3.421, 0.996, 18.068], [8.072, 8.752, 7.725], [1.483, 9.014, 11.148], [8.185, 4.172, 10.435], [1.938, 3.24, 6.775], [7.138, 0.107, 9.313], [8.479, 2.461, 13.033], [7.765, 4.965, 9.195], [1.843, 8.073, 8.249], [3.144, 2.26, 6.295], [6.159, 6.892, 10.58], [1.388, 6.0, 6.249], [5.21, 10.485, 11.342], [4.971, 0.527, 5.542], [3.434, 5.926, 13.199], [1.742, 9.541, 5.35], [0.963, 1.236, 15.743], [8.966, 5.626, 8.244], [6.509, 5.935, 9.29], [9.94, 3.066, 12.47], [0.643, 9.047, 7.708], [0.4, 2.81, 6.47], [0.54, 1.372, 10.069], [2.182, 4.626, 6.012], [4.619, 6.6, 11.012], [10.142, 2.313, 11.037], [7.006, 9.18, 5.297], [5.868, 2.868, 5.987], [1.496, 6.551, 7.781], [10.315, 5.756, 5.952], [3.905, 5.289, 11.786], [6.333, 8.324, 9.856], [8.16, 8.385, 6.131], [6.581, 0.523, 10.78], [6.182, 9.095, 18.071], [10.125, 0.452, 6.08], [8.85, 5.644, 6.62], [5.013, 4.168, 12.011], [0.329, 9.528, 6.17], [2.137, 8.318, 9.796], [4.987, 1.571, 8.046], [6.3, 2.137, 10.48], [0.579, 2.649, 13.497], [9.874, 1.693, 7.052], [0.727, 10.377, 10.638], [0.611, 8.992, 15.886], [2.157, 7.042, 5.272], [7.22, 6.58, 11.785], [0.775, 7.439, 15.533], [2.595, 4.682, 10.911], [0.403, 7.983, 11.714], [5.635, 9.435, 7.462], [4.702, 1.822, 6.454], [6.578, 3.609, 8.348], [3.113, 8.473, 7.325], [1.623, 2.298, 14.688], [0.924, 6.465, 16.884], [1.97, 3.516, 8.36], [2.663, 3.468, 9.819], [10.328, 1.296, 8.536], [8.047, 4.34, 6.156], [5.488, 2.61, 9.187], [7.188, 3.207, 6.878], [5.518, 9.542, 5.849], [3.318, 2.145, 22.04], [10.317, 0.674, 23.433], [1.638, 7.588, 18.517], [6.813, 2.144, 22.045], [5.062, 4.632, 23.81], [5.068, 7.073, 23.861], [5.065, 8.76, 20.28], [5.069, 9.881, 23.806], [6.818, 4.402, 14.57], [1.451, 0.739, 19.716], [8.35, 8.796, 20.101], [3.223, 10.252, 19.728], [3.437, 6.285, 18.038], [10.338, 4.692, 19.755], [10.314, 4.672, 21.853], [10.312, 7.396, 22.048], [10.322, 9.923, 21.849], [2.983, 1.826, 14.018], [1.57, 9.878, 23.804], [4.987, 7.538, 18.684], [3.314, 4.673, 21.854], [3.328, 4.813, 19.694], [10.315, 2.147, 22.047], [6.905, 4.998, 19.585], [8.587, 0.807, 20.007], [3.315, 7.393, 22.05], [8.563, 4.632, 23.808], [10.336, 8.496, 18.421], [6.819, 7.392, 22.042], [6.902, 3.071, 15.936], [9.812, 10.485, 15.99], [8.794, 5.963, 19.369], [1.569, 1.82, 23.856], [3.318, 0.674, 23.431], [4.963, 2.194, 18.435], [8.561, 7.076, 23.868], [5.085, 6.004, 20.018], [5.097, 3.52, 20.062], [8.485, 3.528, 20.161], [3.321, 9.918, 21.85], [6.816, 5.926, 23.437], [8.564, 3.262, 22.335], [3.281, 8.782, 18.295], [10.214, 3.446, 18.204], [2.049, 2.035, 10.278], [6.659, 6.496, 18.092], [6.814, 0.676, 23.436], [8.565, 8.512, 22.333], [8.404, 1.821, 16.288], [1.563, 4.628, 23.809], [8.569, 9.885, 23.801], [5.317, 2.003, 16.337], [8.602, 2.143, 18.482], [1.564, 8.509, 22.332], [8.253, 9.261, 16.546], [10.066, 0.723, 17.958], [3.419, 3.684, 18.001], [5.063, 1.825, 23.863], [5.064, 3.264, 22.335], [5.068, 8.51, 22.334], [1.559, 7.07, 23.862], [6.816, 9.922, 21.852], [10.31, 5.924, 23.438], [6.734, 10.198, 19.783], [1.465, 5.992, 19.683], [1.566, 3.262, 22.333], [3.312, 5.924, 23.44], [10.148, 6.917, 14.546], [8.563, 1.825, 23.862], [6.816, 4.67, 21.854], [10.273, 10.071, 19.735], [4.787, 9.291, 14.573], [1.587, 8.762, 20.248], [7.784, 0.291, 11.836], [1.542, 2.148, 17.852], [9.475, 6.774, 12.59], [1.819, 3.554, 15.714], [8.343, 7.786, 18.168], [6.952, 3.686, 17.924], [4.991, 0.818, 20.02], [9.622, 4.639, 12.508], [2.355, 7.23, 15.113], [2.84, 5.291, 16.148], [4.364, 0.479, 13.235], [7.071, 4.257, 12.429], [6.776, 1.09, 18.247], [6.559, 1.071, 14.118], [9.071, 0.072, 14.123], [3.514, 7.943, 13.58], [2.662, 9.337, 12.27], [6.296, 10.284, 16.189], [1.655, 3.54, 20.178]]}, "structure_after_r2SCAN": {"cell_angstrom": [10.5, 10.5, 29.0], "elements": "Si O O O O Si Si O O O Si O Si O O Si Si O Si Si O O O O O O O Si O O Si O O O O O O O Si O Si Si O O Si O Si O O O O Si O O O O Si O O O Si O O Si O O Si O O Si Si Si O Hf Hf O O O O O O O O Hf O Hf O O O O O Hf O Hf O Hf O O O O O Hf Hf O O Hf Hf O O O O O Hf Hf O O O O Hf Hf O O O O Hf Hf O O O O Hf Hf O O Hf Hf O Hf Hf O O O Hf O O O Gd Gd O In O O O O Gd Gd Gd O O O In O Gd O", "tags": "00000101101101110010101010110010110000110110010101101101111000011010010022122212111111222121212112212111221211122211112212211211122222211221221111111111111111111111", "positions_angstrom": [[2.89, 8.423, 5.708], [7.888, 6.806, 6.056], [8.286, 2.009, 7.034], [9.665, 8.575, 5.56], [4.387, 8.602, 5.132], [7.512, 0.801, 13.37], [6.776, 9.222, 8.589], [4.176, 3.444, 9.549], [2.672, 0.751, 18.056], [8.072, 8.752, 7.725], [1.299, 8.944, 11.098], [8.173, 4.431, 10.538], [1.938, 3.24, 6.775], [7.07, 0.108, 9.34], [8.116, 2.284, 12.961], [7.727, 5.025, 9.19], [1.843, 8.073, 8.249], [3.144, 2.26, 6.295], [6.01, 6.868, 10.5], [1.388, 6.0, 6.249], [4.822, 10.687, 11.076], [4.971, 0.527, 5.542], [3.192, 5.95, 13.089], [1.742, 9.541, 5.35], [0.335, 0.925, 15.822], [8.966, 5.626, 8.244], [6.444, 5.973, 9.171], [9.635, 2.799, 12.48], [0.643, 9.047, 7.708], [0.4, 2.81, 6.47], [0.4, 1.336, 10.096], [2.182, 4.626, 6.012], [4.467, 6.538, 10.85], [9.853, 2.196, 10.977], [7.006, 9.18, 5.297], [5.868, 2.868, 5.987], [1.496, 6.551, 7.781], [10.315, 5.756, 5.952], [3.719, 5.32, 11.711], [6.26, 8.327, 9.841], [8.16, 8.385, 6.131], [6.324, 0.519, 10.735], [5.447, 8.823, 18.04], [10.125, 0.452, 6.08], [8.85, 5.644, 6.62], [4.756, 4.142, 12.01], [0.329, 9.528, 6.17], [2.09, 8.312, 9.797], [4.987, 1.571, 8.046], [6.312, 2.179, 10.481], [0.169, 2.062, 13.426], [9.874, 1.693, 7.052], [0.589, 10.329, 10.612], [0.04, 8.73, 15.967], [2.157, 7.042, 5.272], [6.992, 6.521, 11.746], [0.162, 7.23, 15.426], [2.438, 4.706, 10.83], [0.229, 7.863, 11.569], [5.635, 9.435, 7.462], [4.702, 1.822, 6.454], [6.578, 3.609, 8.348], [3.113, 8.473, 7.325], [1.09, 1.892, 14.746], [0.237, 6.204, 16.735], [1.97, 3.516, 8.36], [2.578, 3.435, 9.836], [10.328, 1.296, 8.536], [8.047, 4.34, 6.156], [5.46, 2.618, 9.193], [7.188, 3.207, 6.878], [5.518, 9.542, 5.849], [2.502, 1.882, 21.978], [9.501, 0.412, 23.372], [0.85, 7.356, 18.424], [5.997, 1.882, 21.983], [4.246, 4.369, 23.748], [4.252, 6.811, 23.799], [4.26, 8.516, 20.228], [4.253, 9.619, 23.744], [6.379, 4.231, 14.63], [0.685, 0.451, 19.709], [7.56, 8.528, 20.068], [2.465, 9.986, 19.683], [2.643, 6.052, 18.04], [9.524, 4.454, 19.714], [9.498, 4.41, 21.791], [9.496, 7.133, 21.986], [9.507, 9.661, 21.787], [2.504, 1.424, 14.189], [0.754, 9.616, 23.742], [4.201, 7.285, 18.659], [2.499, 4.411, 21.793], [2.522, 4.584, 19.658], [9.499, 1.885, 21.985], [6.089, 4.72, 19.55], [7.806, 0.529, 19.987], [2.5, 7.131, 21.989], [7.747, 4.37, 23.747], [9.542, 8.242, 18.376], [6.004, 7.129, 21.98], [6.251, 2.816, 15.904], [9.189, 10.189, 16.081], [7.977, 5.689, 19.323], [0.754, 1.558, 23.795], [2.502, 0.412, 23.37], [4.2, 1.949, 18.397], [7.746, 6.814, 23.806], [4.274, 5.756, 19.982], [4.312, 3.275, 20.013], [7.676, 3.269, 20.136], [2.506, 9.656, 21.788], [6.0, 5.663, 23.375], [7.748, 3.0, 22.274], [2.504, 8.531, 18.242], [9.382, 3.211, 18.177], [1.869, 2.064, 10.346], [5.842, 6.216, 18.066], [5.999, 0.414, 23.374], [7.749, 8.249, 22.271], [7.654, 1.495, 16.34], [0.747, 4.366, 23.747], [7.754, 9.622, 23.739], [4.619, 1.84, 16.322], [7.818, 1.888, 18.496], [0.749, 8.247, 22.271], [7.606, 8.984, 16.532], [9.319, 0.485, 17.984], [2.664, 3.456, 17.982], [4.247, 1.563, 23.801], [4.249, 3.002, 22.273], [4.253, 8.248, 22.272], [0.743, 6.808, 23.801], [6.0, 9.659, 21.79], [9.495, 5.662, 23.377], [5.947, 9.944, 19.756], [0.63, 5.733, 19.554], [0.75, 3.0, 22.271], [2.497, 5.661, 23.378], [9.581, 6.865, 14.327], [7.748, 1.562, 23.8], [6.001, 4.407, 21.792], [9.492, 9.794, 19.708], [4.387, 9.187, 14.509], [0.798, 8.478, 20.179], [7.305, 0.084, 11.932], [0.776, 1.939, 17.916], [9.28, 6.499, 12.279], [1.155, 3.256, 15.628], [7.546, 7.504, 18.136], [6.221, 3.424, 17.904], [4.217, 0.564, 19.988], [9.509, 4.372, 12.7], [1.736, 6.982, 14.992], [2.156, 5.006, 16.129], [3.961, 0.388, 13.121], [6.798, 4.184, 12.534], [5.999, 0.845, 18.258], [6.072, 1.131, 14.088], [8.497, -0.088, 14.233], [3.04, 7.868, 13.69], [2.398, 9.268, 12.276], [5.702, 10.095, 16.198], [0.847, 3.293, 20.112]]}, "run_times": ["melt and quench of 2 cells with the learned potential PET-MAD, 64 runs (164 atoms): 2,525 to 8,018 s each on 4 vCPUs (AMD EPYC, Intel Xeon).", "r²SCAN relaxation in VASP, 128 runs (164 atoms): 1,011 to 12,956 s each on 16 vCPUs (AMD EPYC, Intel Xeon).", "HSE06 single point in VASP, 4 runs (164 atoms): 1,352 to 2,880 s each on 16 vCPUs (AMD EPYC)."]}